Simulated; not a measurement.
{"formula": "Mn4AuGaC2", "space_group": "P-6m2", "property": "altermagnetism and spin splitting", "method": {"name": "r²SCAN", "program": "dft", "known_error": "Its classing of a given order agreed with a second analysis for all 137 antiferromagnets in our tests, and r²SCAN overstated the largest splitting by 40% in the one metal that we set against photoemission (Yang et al., arXiv:2405.12575)."}, "notes": ["The remaining notes are on the crystal's structure and ground state.", "r²SCAN can give a metal moments that are too large, or that the real one lacks, and can choose the wrong order."], "values": {"is_altermagnet": true, "largest_spin_moment_within_a_sphere_μB": 2.7, "wave_type": "g", "mean_splitting_in_the_top_1_eV_of_filled_states_eV": 0.032, "mean_splitting_in_the_bottom_1_eV_of_empty_states_eV": 0.023, "largest_splitting_in_those_filled_states_eV": 0.327, "largest_spin_polarisation_of_a_current_percent": 0, "is_clearly_below_other_sorts_of_order": false, "best_other_order_less_best_altermagnet_meV_per_magnetic_atom": 3.1}, "structure": {"cell": {"a": 2.92, "c": 12.78}, "sites": [["Mn", "2g", 0, 0, 0.3395], ["Mn", "2h", "1/3", "2/3", 0.1736], ["Au", "1a", 0, 0, 0], ["Ga", "1d", "1/3", "2/3", 0.5], ["C", "2i", "2/3", "1/3", 0.2563]], "relaxed_in": "r²SCAN", "starting_structure": "a calculated one from the Open Quantum Materials Database"}, "ground_state": {"method": "r²SCAN", "program": "dft", "energy_above_hull_meV_per_atom": 72, "magnetic_order": "antiferromagnetic"}, "notes_on_the_results": {"notes": ["In the calculated order, spins are parallel out to 3.98 Å, and opposed in all of the Mn1–Mn1 pairs at 4.10 Å and in all of the Mn2–Mn2 pairs at 4.44 Å. An element's sites are numbered as they come in the structure. The real crystal's pattern can be another.", "It is an altermagnet, of g-wave type. No translation or inversion takes one spin's atoms to the other's, but a sixfold rotoinversion does. So the two spins' bands are split, with a sign that changes across four surfaces through Γ. Of the orders that were searched, the best that isn't an altermagnet lies within 4 meV per Mn of it, which is too close to rank. That compares the best order of each sort on the structure and k-points of the search's rougher runs, and so leaves out what each gains by relaxing. The two oppose about the same shares of the near pairs of spins, so a list of orders by those shares may show them as one. An order that alternates from cell to cell is no altermagnet. For each of the 3 distinct ways to double the cell, the one that is most like this order was also run, with no atom moved from this order's own relaxed structure. The lowest of those, which alternates across the (001) planes, lies within 4 meV per Mn of it, which is too close to rank. The energy that is given for the best other order counts the lowest of the doubled cells too.", "The splittings leave out spin–orbit coupling, and are between each band and the same band of the other spin at its k-point. A mean splitting is over a mesh of 1,009 k-points that is skewed to keep off the planes where symmetry allows no splitting. The largest splitting found in the top 1 eV of the filled states is 0.33 eV, between −1.21 and −0.89 eV from the Fermi level, at a point near k = (0.29, 0.16, 0.31). Bands are paired in order of energy, which understates a splitting where they cross. By its symmetry, a current is unpolarised in every direction. Here k is in the reciprocal axes of the conventional cell."]}, "run_times": {"this_property": ["r²SCAN single point with band energies (8 atoms, 1,156 k-points, bands at 504 k-points, spin-polarised): 30 s on 16 vCPUs (AMD EPYC).", "r²SCAN single point (8 atoms, 784 k-points, spin-polarised): 28 s on 4 vCPUs (AMD EPYC).", "r²SCAN single point, 3 runs (16 atoms, 392 k-points, spin-polarised): 32 to 38 s each on 16 vCPUs (AMD EPYC), summing to 1.8 min.", "Together these used 38 vCPU-minutes."]}}